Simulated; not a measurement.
{"material": "amorphous Si₉₀Zr₁₀ oxynitride with 20% N", "nominal_atomic_percent": {"N": 12.9, "O": 51.61, "Si": 31.94, "Zr": 3.55}, "how_its_cells_were_made": "The learned potential PET-MAD-S 1.6 cooled 6 melts of about 100 atoms (starting temperature 3800 to 4300 K) at 84 to 95 K/ps, with its pressure corrected to DFT's, to 45% of their starting temperature, and then to 300 K in a few ps. VASP, in r²SCAN+rVV10 without spin, then relaxed each glass's atoms and volume at 0 K. Springs kept the hot anions from pairing. So fast a quench leaves more disorder than a real glass has, and the composition may really crystallise or unmix.", "cells": 6, "density": {"method": "The volume that VASP's r²SCAN+rVV10 gave after the learned potential's quench.", "known_error": "It was 4% from the measured density (root mean square) in 45 oxide glasses and dense films.", "g_per_cm3": 2.73}, "thermal_conductivity": {"method": "Calculated by the harmonic theory of Allen and Feldman, in r²SCAN+rVV10 without spin, by our plane-wave PAW DFT code. That relaxed each cell's atoms again at its volume, to 0.003 eV/Å, and found its force constants by perturbation theory, at 500 eV and Γ. They were interpolated to 4×4×4 wavevectors, with the long-ranged forces of the Born charges. A mode's diffusivity sums its couplings to the others by the heat flux, and we gave that sum's delta function a Gaussian's standard deviation of 1.4 to 1.7 meV, which is four spacings of the lower half of the modes. The modes have Bose–Einstein statistics, and the structure is frozen at every temperature. Anharmonicity, the long free paths of sound waves, any electrons' heat and a film's interfaces are left out.", "known_error": "It usually reads low, and it failed its check on films. For about 55 bulk oxide glasses at room temperature, it gave a median 0.8 of the measured value, and 0.65 to 1.1 for eight in ten. About a quarter of those were measured as diffusivities, which we multiplied by our own heat capacities. For 19 oxide and nitride films the median was 0.8 too, but that range was 0.5 to 1.6, and it predicted the changes between one laboratory's films no better than assuming none. In–Zn and In–Ga–Zn oxides read 0.45 to 0.75, and no oxide of Hf or Zr could be checked. Other temperatures are nearly unchecked, and the cold values can be much lower still, as Si₃N₄'s was at 100 K.", "numerical_tests": "In tests on three to fourteen oxide cells each, other k-points, a higher cutoff or HSE06 moved the value at 300 K by under 2%. Twice the atoms moved Al₂O₃'s by 2%, and SiO₂'s by −1 ± 8%. VASP's force constants, with our own sum, agreed within 3% in two cells.", "cautions": ["Some of these results are doubtful; see the notes after them."], "at_300_k_w_per_m_k": 0.88, "its_standard_error_over_the_cells": 0.02, "by_cell_at_300_k_w_per_m_k": {"1": 0.812, "2": 0.878, "3": 0.869, "4": 0.844, "5": 0.923, "6": 0.954}, "thermal_diffusivity_at_300_k_mm2_per_s": 0.483, "by_temperature_w_per_m_k": {"100 K": 0.416, "150 K": 0.592, "200 K": 0.717, "250 K": 0.809, "300 K": 0.88, "400 K": 0.978, "500 K": 1.04, "600 K": 1.08}, "notes_on_the_results": {"cautions": ["In cell 1, some interpolated modes away from Γ are imaginary, and are left out."]}}, "minimum_thermal_conductivity": {"method": "Cahill and Pohl's formula, for comparison, with the speeds of sound from Voigt's averages of VASP's r²SCAN+rVV10 elastic constants. For those a learned potential proposed how the ions follow a strain.", "known_error": "For about 75 oxides and nitrides, the value at 300 K was a median 1.0 times the measured one, and 0.7 to 1.6 for eight in ten. Such cells' Young's moduli average about a fifth under the measured ones, so the speeds are probably a tenth low.", "longitudinal_and_transverse_speeds_km_per_s": [6.42, 3.75], "at_300_k_w_per_m_k": 1.1, "at_high_temperature_w_per_m_k": 1.4}, "thermodynamics": {"method": "Our harmonic sums over the same r²SCAN+rVV10 modes of our DFT code, at constant volume.", "known_error": "They weren't checked against measurements. They leave out anharmonicity, expansion, the glass transition and the configurational entropy.", "heat_capacity_j_per_g_k": {"100 K": 0.225, "150 K": 0.363, "200 K": 0.482, "250 K": 0.583, "300 K": 0.667, "400 K": 0.795, "500 K": 0.881, "600 K": 0.939}, "vibrational_entropy_at_300_k_j_per_k_and_mole_of_atoms": 13.6, "zero_point_energy_mev_per_atom": 102.0}, "vibrations": {"method": "Our sums over the same harmonic r²SCAN+rVV10 modes and Allen–Feldman diffusivities of our DFT code, with the cells pooled. A participation ratio is 1 where all atoms share a mode's energy equally.", "known_error": "They weren't checked against measurements. In four cells of various glasses, VASP's wavenumbers agreed within about 5 cm⁻¹ (root mean square). So small a cell describes the lowest band poorly, and overstates a localised mode's participation ratio.", "columns": ["per cent of the modes", "their mean diffusivity in mm²/s", "per cent of the conductivity at 300 K", "their mean participation ratio at Γ", "per cent of the infrared intensity at Γ, by the Born charges of every cell"], "by_wavenumber_per_cm": {"0 to 100": [4.6, 0.969, 15.3, 0.35, 0.1], "100 to 200": [11.5, 0.71, 27.0, 0.43, 0.7], "200 to 300": [12.6, 0.548, 21.3, 0.46, 1.8], "300 to 400": [13.2, 0.421, 15.3, 0.47, 4.7], "400 to 500": [11.1, 0.336, 9.0, 0.44, 8.6], "500 to 600": [6.9, 0.255, 3.6, 0.34, 4.7], "600 to 700": [5.8, 0.273, 2.6, 0.3, 4.2], "700 to 800": [7.3, 0.246, 2.4, 0.28, 7.7], "800 to 900": [6.5, 0.17, 1.2, 0.21, 13.3], "900 to 1000": [5.8, 0.149, 0.7, 0.15, 20.3], "1000 to 1100": [7.4, 0.226, 1.0, 0.22, 22.5], "1100 to 1200": [5.3, 0.262, 0.6, 0.16, 8.6], "1200 to 1300": [1.5, 0.18, 0.1, 0.07, 2.2], "1300 to 1400": [0.3, 0.038, 0.0, 0.02, 0.7]}}, "dielectric_response": {"method": "Perturbation theory in r²SCAN+rVV10 by our DFT code, on a shifted 2×2×2 mesh, with the ions' part from the harmonic modes at Γ. One soft mode can dominate that part in a cell, so these are medians over every cell.", "known_error": "These weren't themselves checked against measurements. In 356 oxide cells both constants were a median 2% above those of a method in VASP, whose static constant erred by about 25% against measured oxides. That one was 1.6 to 1.8 times too high for five of nine films with much La or Zr, and only 0.4 to 0.6 of the four highest measured constants, those of Nb₂O₅, SrTa₂O₆, LaLuO₃ and a bismuth borate.", "electronic_dielectric_constant": 2.72, "static_dielectric_constant": 5.86, "mean_born_charges_e": {"N": -2.09, "O": -1.8, "Si": 3.26, "Zr": 4.31}}, "run_times": ["r²SCAN+rVV10 relaxation, perturbation theory with a field and Allen–Feldman sums in our DFT code, 6 runs (96 to 104 atoms): 371 to 486 s each on 16 vCPUs (AMD EPYC)."]}